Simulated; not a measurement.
{"formula": "Ca2Pd2Cu", "space_group": "C2/c", "property": "electric field gradients and quadrupole couplings", "method": {"name": "r²SCAN", "program": "our DFT code", "known_error": "In our tests on 74 crystals, 83 quadrupole couplings of various elements lay typically 10% from the measured ones, and within 25% four times in five, though small ones can be far off."}, "notes": ["The gradients are for atoms at rest. Vzz is the tensor's principal value of largest size. A coupling is the size of eQVzz/h, for the isotope's tabulated quadrupole moment Q (Stone, IAEA, INDC(NDS)-0833, 2021).", "The gradient at Pd is what is left of large parts that cancel. In our repeats of gradients over 0.3 × 10²¹ V/m² that passed our other checks, our DFT code's and VASP's sizes differed by over a quarter at 3 of 36 sites of Pd and 12 of 55 of Pt."], "caution": "Some of these results are doubtful; see the notes after them.", "values": {"sites": {"Ca": {"Vzz_1e21_V_per_m2": 2.35, "asymmetry": 0.52, "isotope": "43Ca", "quadrupole_coupling_size_MHz": 2.31, "highest_NQR_line_MHz": 0.482}, "Pd": {"Vzz_1e21_V_per_m2": -12.2, "asymmetry": 0.98, "isotope": "105Pd", "quadrupole_coupling_size_MHz": 195, "highest_NQR_line_MHz": 51.7}, "Cu": {"Vzz_1e21_V_per_m2": -3.85, "asymmetry": 0.4, "Vzz_axis": "at 18° to its shortest bond (to Pd)", "isotope": "63Cu", "quadrupole_coupling_size_MHz": 20.5, "highest_NQR_line_MHz": 10.5}}}, "structure": {"cell": {"a": 9.725, "b": 5.53, "c": 7.854, "beta": 104.16}, "sites": [["Ca", "8f", 0.1506, 0.1356, 0.152], ["Pd", "8f", 0.1269, 0.3704, 0.5015], ["Cu", "4e", 0, 0.6484, 0.25]], "relaxed_in": "r²SCAN", "starting_structure": "a calculated one from the Alexandria database"}, "ground_state": {"method": "r²SCAN", "program": "our DFT code", "energy_above_hull_meV_per_atom": 13, "magnetic_order": "none"}, "notes_on_the_results": {"notes": ["By Löwdin's projections, Cu's d orbitals hold 9.78 electrons, and dxy + dx²−y² − (dxz + dyz)/2 − dz² is +0.02, with z along the axis of Vzz. These counts move charge from anions to cations, so they compare only between sites with like neighbours, and to about 0.03 electron. A positive imbalance makes Vzz more positive, but uneven p orbitals, which aren't counted, often outweigh it.", "At Ca and Pd, a coarser mesh of k-points may change the gradient by up to a quarter, or by 0.04 × 10²¹ V/m² where it is small.", "Where the asymmetry is near 1, Vzz's sign and axis say little.", "The remaining notes are on the crystal's structure and ground state.", "The crystal lies 13 meV per atom above another structure of this formula, one built by analogy with a form of Ca₂Pd₂Ag, in space group Immm."]}, "run_times": {"this_property": ["Our DFT code, r²SCAN single point with electric field gradients, 2 runs (10 atoms): 32 s (1,008 k-points) and 47 s (1,920 k-points) on 16 vCPUs (Intel Xeon).", "Our DFT code, r²SCAN single point (10 atoms, 450 k-points): 14 s on 16 vCPUs (AMD EPYC).", "Together these used 25 vCPU-minutes."]}}